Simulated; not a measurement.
{"material": "amorphous HfAl₂O₅", "defect": "Zr in place of Hf", "method": "These results are calculated by density functional theory, in the hybrid HSE06 unless a key names another functional. The film is modelled by 6 periodic cells, with no surface, which were chosen from 8 for a low energy and a wide gap. First the learned potential PET-MAD-S 1.6 quenched them from the melt at about 70 K/ps, with springs to keep hot anions from pairing. r²SCAN then aged each by keeping whichever of over 100 local disturbances lowered it, and r²SCAN+rVV10 relaxed it to zero stress. Plain r²SCAN then relaxed its atoms once more. Each site is a random Hf atom of a cell. The film only relaxes about the defect, and isn't melted or annealed with it, so an impurity that was there during growth may be bonded otherwise. Our plane-wave PAW DFT code relaxed each charge at fixed volume and spin, first in r²SCAN (500 eV) from distorted starts and from the neighbouring charges' structures, and then in HSE06 (450 eV) from the best of those, at the k-point (¼, ¼, ¼), with Γ too for the band edges. Spin–orbit coupling and zero-point motion are left out. Charged cells have Kumagai and Oba's correction, and vertical levels that of Gake et al., both in our own code, with the film's dielectric constants from perturbation theory in r²SCAN, at Γ in one to three of its cells.", "known_error": "In our tests, mostly on vacancies, H and main-group guests in oxides and nitrides, a site's thermodynamic level in HSE06 moved by 0.05 eV in VASP at the same structures (root mean square), by 0.2 in a cell four times as large, and by 0.2 with 60% more starts, which moved a mean of six sites by 0.1. Most hardly moved, and a few by 1 eV or more. Those starts moved HSE06's vertical levels by 0.4 eV, and formation energies in both HSE06 and r²SCAN by 0.2, apart from two sites in Si₃N₄. Where we compared them, HSE06's gaps of such cells lay from about 1.5 eV under measured ones (SiO₂ and AlN) to about 1 over (Nb₂O₅), so whether a level near an edge is in a real film's gap isn't settled.", "check_against_measurements": "In HSE06, eleven vertical levels in amorphous oxides were 0.9 eV from measured absorption, photoemission and detrapping energies (root mean square), which misses our bar of 0.6, though an absorption also has the attraction that these leave out. The error in a change was 1.2 eV, against 2.1 for predicting none. HSE06's thermodynamic levels in two silicate glasses failed against redox potentials in melts: under 80% of pairs were in order, and changes were worse than predicting none. A melt compensates each charge and these cells don't, and the errors follow the defect's charge, by about 1 eV for each unit.", "definitions": "A level is the Fermi level at which two relaxed charges are equal in energy, whatever barrier lies between them. A vertical level keeps the atoms of its first charge, and has no attraction between electron and hole. Each method's edges are its own highest filled and lowest empty levels of the same cell with nothing added. They can be tail states, and they and the film's own traps can lie on the miscoordinated atoms that a fast quench leaves. U is the level at which a charge gains an electron less that at which it loses one. It is given only at sites where every carrier is on or beside the defect, and the spin on the Zr changes in both steps with no bond between anions made or broken, so its mean needn't be the difference of the mean levels. A carrier counts as spread if under about half of it lies in a sphere of 15 atoms' volume. So small a cell can't hold a shallow, hydrogen-like state. A state with no unpaired electron is spin-restricted. Each method has its own state of each charge, which is the lowest that it found, except that one with a spread carrier has to be 0.7 eV lower to count, and one with a carrier trapped elsewhere 0.5 eV. Charges that weren't tried can be lower, as the film itself can trap further carriers. A bond is any contact within 0.45 Å of the covalent radii's sum that no third atom bridges at over 80°. Formation energies have the Fermi level at the method's own valence edge, and exchange atoms with ω-Zr and hcp Hf. They leave out what the glass itself gained, where undoing the defect shows a gain. If the Zr held all the change, its formal valence would be the charge plus 4. An atom's spin or share is that in its Voronoi cell.", "charges_tried": ["+1", "0", "−1"], "site": "5 of 6", "place_angstrom": [5.12, 9.12, 1.51], "bonds_of_the_Hf_that_was_there_in_r2scan": "O at 2.04, O at 2.07, O at 2.07, O at 2.08, O at 2.11, O at 2.16 Å", "the_host_cells_atoms_by_number_of_bonds_in_r2scan": {"Al": {"4": 15, "5": 12, "6": 1}, "Hf": {"5": 1, "6": 10, "7": 3}, "O": {"2": 6, "3": 56, "4": 8}}, "structure_before_relaxing_made_from_the_r2scan_host": {"lattice_angstrom": [[10.618, 0.159, -0.004], [0.159, 11.308, 0.23], [-0.005, 0.229, 10.898]], "positions_angstrom": {"Al1": [0.99, 9.96, 5.15], "Al2": [2.52, 11.26, 3.13], "Al3": [4.6, 9.72, 4.42], "Al4": [9.24, 10.96, 9.61], "Al5": [4.25, 2.27, 3.97], "Al6": [3.45, 5.4, 7.94], "Al7": [0.37, 10.29, 1.71], "Al8": [7.95, 9.86, 1.03], "Al9": [1.33, 5.86, 6.26], "Al10": [2.02, 4.98, 10.68], "Al11": [8.77, 0.58, 6.3], "Al12": [4.76, 6.37, 10.6], "Al13": [8.96, 1.45, 0.62], "Al14": [5.3, 5.09, 2.77], "Al15": [1.32, 0.73, 10.4], "Al16": [6.18, 1.04, 2.01], "Al17": [0.28, 8.64, 10.12], "Al18": [4.34, 3.21, 1.13], "Al19": [1.11, 1.17, 5.49], "Al20": [1.08, 3.37, 8.15], "Al21": [9.32, 8.65, 3.55], "Al22": [3.36, 9.65, 9.55], "Al23": [10.14, 5.83, 8.77], "Al24": [3.46, 7.29, 4.1], "Al25": [6.49, 0.38, 4.96], "Al26": [2.28, 7.64, 0.85], "Al27": [2.99, 8.5, 6.92], "Al28": [2.62, 1.19, 8.22], "Hf29": [7.99, 7.47, 10.2], "Hf30": [9.93, 8.75, 7.07], "Hf31": [6.82, 5.94, 7.63], "Hf32": [9.13, 1.92, 3.62], "Hf33": [6.51, 9.34, 7.4], "Hf34": [1.32, 2.82, 2.35], "Hf35": [6.52, 7.05, 4.59], "Hf36": [5.72, 0.67, 9.84], "Hf37": [5.57, 2.73, 7.17], "Hf38": [8.48, 2.88, 8.6], "Hf39": [1.18, 5.87, 3.1], "Hf40": [9.1, 4.32, 5.71], "Hf41": [8.8, 5.41, 2.33], "O42": [9.84, 7.03, 2.91], "O43": [-0.4, 8.75, 5.03], "O44": [10.76, 5.18, 5.09], "O45": [4.16, 9.29, 8.01], "O46": [4.97, 4.94, 0.99], "O47": [6.89, 5.74, 3.03], "O48": [3.45, 5.52, 9.72], "O49": [10.42, 11.64, 10.9], "O50": [6.49, 10.65, 1.79], "O51": [8.18, 5.79, 0.59], "O52": [8.33, 10.14, 6.82], "O53": [2.52, 7.51, 2.63], "O54": [5.89, 7.5, 6.52], "O55": [1.64, 2.17, 9.41], "O56": [6.76, 1.24, 6.45], "O57": [10.59, 6.75, 7.27], "O58": [5.05, 4.78, 7.62], "O59": [10.23, 1.65, 1.87], "O60": [4.64, 5.96, 4.13], "O61": [2.31, 4.28, 3.22], "O62": [3.49, 8.68, 5.24], "O63": [6.07, 6.77, 9.51], "O64": [2.81, 6.82, 7.22], "O65": [4.97, 3.37, 2.82], "O66": [10.62, 11.42, 5.97], "O67": [7.7, 8.43, 4.06], "O68": [5.77, 10.23, 5.6], "O69": [8.99, 0.97, 8.14], "O70": [7.84, 5.96, 5.76], "O71": [7.95, 7.96, 8.06], "O72": [8.13, 0.37, 4.42], "O73": [9.1, 2.97, 10.39], "O74": [4.14, 7.57, 0.55], "O75": [10.39, 9.83, 8.73], "O76": [0.83, 8.78, 0.91], "O77": [2.26, -0.05, 4.84], "O78": [2.14, 8.4, 9.92], "O79": [8.38, 5.52, 8.87], "O80": [8.55, 3.84, 3.77], "O81": [9.14, 2.3, 5.74], "O82": [1.06, 10.2, 3.36], "O83": [5.16, 8.28, 3.45], "O84": [6.88, 8.38, 0.8], "O85": [0.81, 4.68, 9.48], "O86": [9.29, 9.92, 2.24], "O87": [1.63, 1.9, 6.98], "O88": [1.64, 6.0, 0.91], "O89": [4.33, 1.43, 8.38], "O90": [7.76, 1.75, 1.97], "O91": [5.18, 1.71, 0.68], "O92": [10.57, 4.48, 2.12], "O93": [4.48, 10.43, 10.74], "O94": [1.75, 0.12, 1.15], "O95": [4.0, 10.35, 2.89], "O96": [7.82, 0.41, 10.65], "O97": [10.08, 7.26, 9.83], "O98": [0.55, 2.11, 4.11], "O99": [2.31, 11.07, 9.36], "O100": [10.04, 3.94, 7.63], "O101": [2.12, 4.47, 7.22], "O102": [8.93, 9.39, 10.57], "O103": [7.35, 3.9, 7.08], "O104": [2.63, 3.32, 0.68], "O105": [5.53, 1.03, 3.66], "O106": [4.38, 2.61, 5.63], "O107": [2.01, 6.57, 4.81], "O108": [2.95, 1.66, 2.95], "O109": [6.58, 10.49, 9.0], "O110": [6.56, 2.34, 9.05], "O111": [1.36, 9.09, 6.71], "Zr112": [5.12, 9.12, 1.51]}}, "gap_in_hse06_ev": 5.74, "gap_in_r2scan_ev": 4.64, "levels": [{"charges": "+1/0", "above_valence_edge_in_hse06_ev": 0.81, "below_conduction_edge_in_hse06_ev": 4.93, "above_valence_edge_in_r2scan_ev": 0.1, "notes_on_hse06": ["Here a carrier lies mainly on the film's atoms beyond the defect's first neighbours at charge +1, in a trap that the film has anyway or that the defect made."]}, {"charges": "0/−1", "above_valence_edge_in_hse06_ev": 5.26, "below_conduction_edge_in_hse06_ev": 0.48, "above_valence_edge_in_r2scan_ev": 4.37}], "vertical_levels": [{"from_charge": "−1", "to_charge": "0", "above_valence_edge_in_hse06_ev": 3.81, "below_conduction_edge_in_hse06_ev": 1.94}], "states_in_hse06": [{"charge": "+1", "unpaired_electrons": 1, "carriers": "some trapped elsewhere in the film", "lowest_of_the_charges_tried_at_fermi_levels": "below 0.81 eV", "formation_energy_in_r2scan_ev": 0.14, "correction_included_in_hse06_ev": 0.04, "bonds_of_the_added_Zr": "O at 2.04, O at 2.08, O at 2.09, O at 2.11, O at 2.12, O at 2.16 Å", "atoms_with_most_spin": [{"atom": "O76", "spin": 0.6, "from_the_added_atom_angstrom": 4.3, "bonds": "Al at 1.86, Al at 1.91, Al at 2.07 Å"}, {"atom": "O78", "spin": 0.38, "from_the_added_atom_angstrom": 3.9, "bonds": "Al at 1.84, Al at 1.91, Al at 1.92 Å"}], "other_minima": [{"uncorrected_energy_over_this_in_hse06_ev": 0.41, "unpaired_electrons": 1}, {"uncorrected_energy_over_this_in_hse06_ev": 0.66, "unpaired_electrons": 1}], "unpaired_electrons_tried_in_either_method": [1], "starts": {"HSE06": 3, "r²SCAN": 8}, "largest_force_ev_per_angstrom": 0.027, "relaxed_positions_of_atoms_that_moved_over_0.15_angstrom": {"Al7": [0.25, 10.63, 1.76], "Al13": [8.77, 1.49, 0.65], "Al17": [0.11, 8.7, 10.16], "O49": [10.51, 11.56, 10.8], "O59": [10.02, 1.22, 1.89], "O78": [2.03, 8.56, 10.11], "O90": [7.64, 1.9, 1.98], "O92": [10.56, 4.33, 2.11], "O94": [1.72, 0.39, 1.17], "O98": [0.51, 1.99, 4.0]}}, {"charge": "0", "unpaired_electrons": 0, "lowest_of_the_charges_tried_at_fermi_levels": "above 0.81 eV and below 5.26 eV", "formation_energy_in_r2scan_ev": 0.24, "bonds_of_the_added_Zr": "O at 2.04, O at 2.08, O at 2.08, O at 2.09, O at 2.12, O at 2.17 Å", "unpaired_electrons_tried_in_either_method": [0], "starts": {"HSE06": 1, "r²SCAN": 8}, "largest_force_ev_per_angstrom": 0.026}, {"charge": "−1", "unpaired_electrons": 1, "carriers": "on or beside the defect", "lowest_of_the_charges_tried_at_fermi_levels": "above 5.26 eV", "formation_energy_in_r2scan_ev": 4.61, "correction_included_in_hse06_ev": 0.23, "bonds_of_the_added_Zr": "O at 2.10, O at 2.14, O at 2.15, O at 2.17, O at 2.18, O at 2.20 Å", "atoms_with_most_spin": [{"atom": "Zr112", "spin": 0.48}, {"atom": "Al26", "spin": 0.16, "from_the_added_atom_angstrom": 3.0, "bonds": "O at 1.81, O at 1.82, O at 1.87, O at 1.88, O at 1.92 Å"}], "unpaired_electrons_tried_in_either_method": [1], "starts": {"HSE06": 1, "r²SCAN": 7}, "largest_force_ev_per_angstrom": 0.05, "relaxed_positions_of_atoms_that_moved_over_0.15_angstrom": {"O74": [4.19, 7.45, 0.48], "Zr112": [4.94, 9.13, 1.5]}}]}